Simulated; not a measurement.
{"formula": "Rb2Sr2NpO6", "space_group": "C2/m", "property": "refractive index and optical absorption", "method": {"name": "r²SCAN by independent particles, moved to HSE06's gap, without excitons, local fields, phonons or spin–orbit coupling", "program": "dft", "known_error": "We have no test on magnets, and in our tests on 54 other crystals with direct gaps over 1.2 eV, it missed the refractive index measured below the gap by 3% on average."}, "notes": ["In a magnet one shift for all transitions is crude, and those within an ion's own shell, which colour many such crystals, are missing. With Np, spin–orbit coupling could lower the edge by anything from almost nothing to about 1.2 eV, and no value from this spectrum is corrected for that. If p, d or f levels of Np form a band edge, spin–orbit coupling mixes them, which can brighten a weak or forbidden transition, though not one that parity forbids. r²SCAN misplaces the f levels of Np, so the transitions from or to them are unreliable.", "Spin–orbit coupling, which is left out, splits a partly filled f shell, and may change the gap and this spectrum markedly.", "The onsets share the error of HSE06's gap. We have no test on such magnets, and in our tests on four magnetic dioxides of actinides HSE06 missed the measured gap by 0.3 eV on average.", "The remaining notes are on the crystal's structure and ground state.", "A partly filled 5f shell has several states in r²SCAN, and a calculation can end in one that is up to 0.1 eV per atom above the lowest, with another gap and another ranking of the magnetic orders.", "The ground state's moments on neptunium are the spins alone, without the orbital moments that spin–orbit coupling brings. The real moments on neptunium, and their order, may be quite different, or they may vanish.", "r²SCAN puts the filled 5f levels of neptunium too high and the empty ones too low, so the real gap may be much wider than r²SCAN's, as it was by 1.5 to 2 eV in our tests of three dioxides.", "With spin–orbit coupling a gap in r²SCAN is usually too narrow, so it needn't be nearer the real one than the gap without.", "r²SCAN can choose the wrong magnetic order, or give one to a crystal that really has none."], "caution": "The crystal's structure or ground state is in some doubt; see the notes after the results.", "values": {"refractive_index_at_long_wavelengths": 1.75, "electronic_permittivity": 3.06, "refractive_index_at_589_nm": 1.78, "refractive_index_at_589_nm_by_polarisation": {"perpendicular to the ab plane": 1.73, "along a": 1.79, "along b": 1.81}, "birefringence_at_long_wavelengths": 0.075, "birefringence_at_589_nm": 0.081, "abbe_number": 38, "onset_of_direct_absorption_at_1_per_μm_eV": 5.35, "onset_above_band_gap_eV": 1.01, "onset_of_direct_absorption_at_10_per_μm_eV": 5.43, "direct_absorption_at_589_nm_per_μm": 0, "efficiency_of_an_ideal_solar_cell_0.5_μm_thick_by_direct_absorption_percent": 0.0}, "structure": {"cell": {"a": 6.321, "b": 10.644, "c": 6.867, "beta": 107.45}, "sites": [["Rb", "4g", 0, 0.1709, 0], ["Sr", "4h", 0, 0.337, 0.5], ["Np", "2c", 0, 0, 0.5], ["O", "4i", 0.2162, 0, 0.3245], ["O", "8j", 0.1939, 0.1447, 0.6698]], "relaxed_in": "r²SCAN", "starting_structure": "a calculated one from the Alexandria database"}, "ground_state": {"method": "r²SCAN", "program": "dft", "energy_above_hull_meV_per_atom": 13, "magnetic_order": "ferromagnetic", "kind_of_order_is_decided_in_this_method": false}, "notes_on_the_results": {"notes": ["Every transition is moved up by 2.09 eV, which makes the least direct gap 4.34 eV, as in HSE06. That is also its band gap.", "The transition across r²SCAN's least direct gap, at Γ, is forbidden or nearly so: its Kane energy 2|p|²/m is under 0.01 eV. No transition at that point up to 3.0 eV higher has a mean Kane energy of 1 eV.", "Direct absorption that is under 1 per μm, but can still matter in a thick piece, begins at the least direct gap of 4.34 eV.", "The polarisations' onsets lie close together: their spread, from where one reaches 1 per μm to where all do, is 0.06 eV.", "Up to 11 eV, the mean ε₂, smoothed by 0.1 eV, has peaks of 2.7 at 5.9 eV and 4.3 at 8.2 eV.", "The remaining notes are on the crystal's structure and ground state.", "The magnetic order is undecided, since the lowest states are too close to rank with confidence."]}, "run_times": {"this_property": ["HSE06 single point with band energies, 2 runs (11 atoms, 36 k-points, bands at 3 k-points, spin-polarised): 90 s to 2.9 min each on 16 vCPUs.", "PBEsol+U single point, 2 runs (11 atoms, 18 k-points, spin-polarised): 13 to 14 s each on 4 vCPUs (Intel Xeon).", "PBEsol+U search for the lowest filling of the orbitals (11 atoms, 18 k-points, spin-polarised, light settings): 1.7 min on 4 vCPUs (Intel Xeon).", "r²SCAN single point with independent-particle optics, 2 runs (11 atoms, 192 k-points, spin-polarised): 21 s (1 k-point for the optics, 41 empty bands) and 2.7 min (65 empty bands, k·p interpolation between the k-points) on 16 vCPUs (AMD EPYC).", "Together these used 2.1 vCPU-hours."]}}